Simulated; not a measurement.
{"material": "amorphous Sc₀.₅Si₀.₅O₁.₅N₀.₁₇ on GaN", "family": "amorphous insulators on GaN and silicon carbide", "design": {"channel": "GaN", "host": "Sc", "guest": "Si", "share": 0.5, "nitrogen": 0.1}, "what": "one periodic stack of amorphous Sc₀.₅Si₀.₅O₁.₅N₀.₁₇ and GaN(0001), with two interfaces", "formula": "Ga120Sc22H18N128O74Si22", "method": "Quenched from the melt with the learned potential PET-MAD, and partly relaxed in r²SCAN with the channel's inner planes held. The barriers use this stack's line-up, HSE06 edges for the channel, and dielectric-dependent PBE0 edges for the vibrating glass. The channel is two mirrored halves, whose backs are capped with hydrogen and face each other across a gap.", "check_against_measurements": {"summary": "Barriers for holes were compared with 18 photoemission values from three groups, mostly of simple oxides on GaN. A change of insulator within one group's values was 0.63 eV off, against 1.03 eV for predicting no change, but among the metal oxides alone it was hardly better than predicting no change. Barriers for electrons failed the same check (1.6 eV off, no better than no change), and oxynitrides, the interface's own dipole and the other properties are unchecked.", "properties": {"barrier for holes": {"bar": "missed, with an error in a change of 0.63 eV, where 0.5 was allowed and predicting no change gives 1.03", "least_change_taken_as_resolved": "0.65 eV"}}, "failed": {"barrier for electrons": "an error in a change of 1.63 eV, against a bar of 0.50 and 1.60 for predicting no change"}}, "known_limit": "Against 12 measured cases on GaN and SiC, ten of this method's conduction edges were within about 0.8 eV, as often high as low. MgO's was about 3 eV too low, and that of an oxide of Al and Ti 1.5 eV too high. So a change in the barrier for electrons between insulators was no better than predicting none.", "caveats": ["By our own rule, a cell is partly crystallised if its cations' strongest Bragg peak is over half a perfect crystal's. Glassy ones have 0.15 to 0.4 of it, and some lie between.", "The hybrid's gaps of these glasses can miss those of real films by about 2 eV either way. Silica's is 9.9 eV against a measured 8.9 (Afanas'ev and Stesmans, 2000), and MgO's barriers on GaN are 2.3 eV for holes and 0.1 for electrons, against a measured 1.2 and 2.8 (Supardan and colleagues, 2019)."], "against_photoemission": "This very pair wasn't compared. In the check's SiO₂ on GaN, the barrier for holes is within 0.1 eV of the median of 2 series of measurements (whose values span 1.2 eV). Nitrogen moves the valence edge, and this design may miss by another amount.", "quench_ps": 13.8, "partly_crystallised": false, "strongest_bragg_peak_of_the_cations": 0.184, "barriers_ev": {"electrons": 2.762, "holes": 0.651}, "r2scan_gap_at_one_k_point_ev": 1.85, "largest_force_left_ev_angstrom": 0.052, "structure_from_learned_potential": {"lattice_angstrom": [[9.567, 5.524, 0.0], [-9.567, 5.524, 0.0], [0.0, 0.0, 46.491]], "sites_fractional": [["Ga", 0.0005, 0.495, 0.6068], ["Ga", 0.1692, 0.8312, 0.5999], ["Ga", 0.0013, 0.0001, 0.6019], ["Ga", 0.1675, 0.3305, 0.6017], ["Ga", 0.3357, 0.6624, 0.6044], ["Ga", 0.3301, 0.1591, 0.6058], ["Ga", 0.5031, 0.4988, 0.601], ["Ga", 0.6715, 0.8338, 0.6042], ["Ga", 0.5054, 0.0017, 0.603], ["Ga", 0.6674, 0.3365, 0.6035], ["Ga", 0.836, 0.6664, 0.601], ["Ga", 0.8364, 0.1646, 0.6039], ["N", 0.1663, 0.66, 0.5908], ["N", 0.3376, 0.9982, 0.5888], ["N", 0.1703, 0.1655, 0.5888], ["N", 0.3364, 0.4988, 0.5893], ["N", 0.5018, 0.8307, 0.5908], ["N", 0.4971, 0.3275, 0.5901], ["N", 0.6685, 0.6672, 0.5889], ["N", 0.8342, 0.9988, 0.5887], ["N", 0.6726, 0.1725, 0.59], ["N", 0.8374, 0.4985, 0.5906], ["N", 0.0011, 0.8309, 0.5882], ["N", 0.0006, 0.3335, 0.5902], ["Ga", 0.1662, 0.6646, 0.548], ["Ga", 0.3346, 0.0009, 0.5473], ["Ga", 0.1677, 0.1665, 0.5474], ["Ga", 0.3336, 0.5001, 0.5473], ["Ga", 0.5004, 0.8329, 0.5482], ["Ga", 0.499, 0.3313, 0.5478], ["Ga", 0.6668, 0.6676, 0.5471], ["Ga", 0.8333, 1.0, 0.5473], ["Ga", 0.6679, 0.1677, 0.5479], ["Ga", 0.8344, 0.4992, 0.5479], ["Ga", 0.9999, 0.8334, 0.5467], ["Ga", 0.9995, 0.3335, 0.548], ["N", 0.0, 0.5, 0.5339], ["N", 0.1667, 0.8333, 0.5339], ["N", 0.0, 0.0, 0.5339], ["N", 0.1667, 0.3333, 0.5339], ["N", 0.3333, 0.6667, 0.5339], ["N", 0.3333, 0.1667, 0.5339], ["N", 0.5, 0.5, 0.5339], ["N", 0.6667, 0.8333, 0.5339], ["N", 0.5, 0.0, 0.5339], ["N", 0.6667, 0.3333, 0.5339], ["N", 0.8333, 0.6667, 0.5339], ["N", 0.8333, 0.1667, 0.5339], ["Ga", 0.0, 0.5, 0.4918], ["Ga", 0.1667, 0.8333, 0.4918], ["Ga", 0.0, 0.0, 0.4918], ["Ga", 0.1667, 0.3333, 0.4918], ["Ga", 0.3333, 0.6667, 0.4918], ["Ga", 0.3333, 0.1667, 0.4918], ["Ga", 0.5, 0.5, 0.4918], ["Ga", 0.6667, 0.8333, 0.4918], ["Ga", 0.5, 0.0, 0.4918], ["Ga", 0.6667, 0.3333, 0.4918], ["Ga", 0.8333, 0.6667, 0.4918], ["Ga", 0.8333, 0.1667, 0.4918], ["N", 0.1667, 0.6667, 0.478], ["N", 0.3333, 1.0, 0.478], ["N", 0.1667, 0.1667, 0.478], ["N", 0.3333, 0.5, 0.478], ["N", 0.5, 0.8333, 0.478], ["N", 0.5, 0.3333, 0.478], ["N", 0.6667, 0.6667, 0.478], ["N", 0.8333, 1.0, 0.478], ["N", 0.6667, 0.1667, 0.478], ["N", 0.8333, 0.5, 0.478], ["N", 0.0, 0.8333, 0.478], ["N", 1.0, 0.3333, 0.478], ["Ga", 0.1667, 0.6667, 0.4359], ["Ga", 0.3333, 1.0, 0.4359], ["Ga", 0.1667, 0.1667, 0.4359], ["Ga", 0.3333, 0.5, 0.4359], ["Ga", 0.5, 0.8333, 0.4359], ["Ga", 0.5, 0.3333, 0.4359], ["Ga", 0.6667, 0.6667, 0.4359], ["Ga", 0.8333, 1.0, 0.4359], ["Ga", 0.6667, 0.1667, 0.4359], ["Ga", 0.8333, 0.5, 0.4359], ["Ga", 0.0, 0.8333, 0.4359], ["Ga", 1.0, 0.3333, 0.4359], ["N", 0.0, 0.5, 0.4221], ["N", 0.1667, 0.8333, 0.4221], ["N", 0.0, 0.0, 0.4221], ["N", 0.1667, 0.3333, 0.4221], ["N", 0.3333, 0.6667, 0.4221], ["N", 0.3333, 0.1667, 0.4221], ["N", 0.5, 0.5, 0.4221], ["N", 0.6667, 0.8333, 0.4221], ["N", 0.5, 0.0, 0.4221], ["N", 0.6667, 0.3333, 0.4221], ["N", 0.8333, 0.6667, 0.4221], ["N", 0.8333, 0.1667, 0.4221], ["Ga", 0.0, 0.5, 0.38], ["Ga", 0.1667, 0.8333, 0.38], ["Ga", 0.0, 0.0, 0.38], ["Ga", 0.1667, 0.3333, 0.38], ["Ga", 0.3333, 0.6667, 0.38], ["Ga", 0.3333, 0.1667, 0.38], ["Ga", 0.5, 0.5, 0.38], ["Ga", 0.6667, 0.8333, 0.38], ["Ga", 0.5, 0.0, 0.38], ["Ga", 0.6667, 0.3333, 0.38], ["Ga", 0.8333, 0.6667, 0.38], ["Ga", 0.8333, 0.1667, 0.38], ["N", 0.1667, 0.6667, 0.3663], ["N", 0.3333, 1.0, 0.3663], ["N", 0.1667, 0.1667, 0.3663], ["N", 0.3333, 0.5, 0.3663], ["N", 0.5, 0.8333, 0.3663], ["N", 0.5, 0.3333, 0.3663], ["N", 0.6667, 0.6667, 0.3663], ["N", 0.8333, 1.0, 0.3663], ["N", 0.6667, 0.1667, 0.3663], ["N", 0.8333, 0.5, 0.3663], ["N", 0.0, 0.8333, 0.3663], ["N", 1.0, 0.3333, 0.3663], ["H", 0.3333, 1.0, 0.3443], ["H", 0.1667, 0.1667, 0.3443], ["H", 0.3333, 0.5, 0.3443], ["H", 0.5, 0.8333, 0.3443], ["H", 0.6667, 0.6667, 0.3443], ["H", 0.6667, 0.1667, 0.3443], ["H", 0.8333, 0.5, 0.3443], ["H", 0.0, 0.8333, 0.3443], ["H", 1.0, 0.3333, 0.3443], ["Ga", 0.0036, 0.5028, 0.9992], ["Ga", 0.1667, 0.835, 0.9999], ["Ga", 0.9985, 0.9999, 0.0059], ["Ga", 0.1671, 0.3362, 0.9989], ["Ga", 0.3411, 0.6707, 0.999], ["Ga", 0.3306, 0.1655, 0.0022], ["Ga", 0.5035, 0.4956, 0.9988], ["Ga", 0.6675, 0.8303, 0.0007], ["Ga", 0.5034, 0.9992, 0.9993], ["Ga", 0.6672, 0.3306, 0.0001], ["Ga", 0.8357, 0.6698, 0.0007], ["Ga", 0.835, 0.1633, 0.9987], ["N", 0.173, 0.6704, 0.0126], ["N", 0.3358, 1.0, 0.0133], ["N", 0.1662, 0.1716, 0.0152], ["N", 0.3381, 0.5019, 0.0124], ["N", 0.5021, 0.8325, 0.0144], ["N", 0.4992, 0.3298, 0.0142], ["N", 0.6652, 0.6626, 0.0138], ["N", 0.8304, 0.9976, 0.0155], ["N", 0.6698, 0.1652, 0.0131], ["N", 0.8354, 0.5002, 0.0131], ["N", 0.0024, 0.8332, 0.0157], ["N", 0.9998, 0.334, 0.0126], ["Ga", 0.1679, 0.6673, 0.0553], ["Ga", 0.3339, 0.9996, 0.0557], ["Ga", 0.1673, 0.1686, 0.0568], ["Ga", 0.3345, 0.5006, 0.0551], ["Ga", 0.4999, 0.8329, 0.0559], ["Ga", 0.5005, 0.3336, 0.0561], ["Ga", 0.6662, 0.666, 0.0558], ["Ga", 0.8317, 0.9998, 0.0568], ["Ga", 0.6673, 0.1663, 0.0553], ["Ga", 0.8338, 0.4998, 0.0554], ["Ga", 0.0004, 0.8323, 0.057], ["Ga", 0.9998, 0.3332, 0.0551], ["N", 0.0, 0.5, 0.0696], ["N", 0.1667, 0.8333, 0.0696], ["N", 0.0, 0.0, 0.0696], ["N", 0.1667, 0.3333, 0.0696], ["N", 0.3333, 0.6667, 0.0696], ["N", 0.3333, 0.1667, 0.0696], ["N", 0.5, 0.5, 0.0696], ["N", 0.6667, 0.8333, 0.0696], ["N", 0.5, 0.0, 0.0696], ["N", 0.6667, 0.3333, 0.0696], ["N", 0.8333, 0.6667, 0.0696], ["N", 0.8333, 0.1667, 0.0696], ["Ga", 0.0, 0.5, 0.1117], ["Ga", 0.1667, 0.8333, 0.1117], ["Ga", 0.0, 0.0, 0.1117], ["Ga", 0.1667, 0.3333, 0.1117], ["Ga", 0.3333, 0.6667, 0.1117], ["Ga", 0.3333, 0.1667, 0.1117], ["Ga", 0.5, 0.5, 0.1117], ["Ga", 0.6667, 0.8333, 0.1117], ["Ga", 0.5, 0.0, 0.1117], ["Ga", 0.6667, 0.3333, 0.1117], ["Ga", 0.8333, 0.6667, 0.1117], ["Ga", 0.8333, 0.1667, 0.1117], ["N", 0.1667, 0.6667, 0.1255], ["N", 0.3333, 1.0, 0.1255], ["N", 0.1667, 0.1667, 0.1255], ["N", 0.3333, 0.5, 0.1255], ["N", 0.5, 0.8333, 0.1255], ["N", 0.5, 0.3333, 0.1255], ["N", 0.6667, 0.6667, 0.1255], ["N", 0.8333, 1.0, 0.1255], ["N", 0.6667, 0.1667, 0.1255], ["N", 0.8333, 0.5, 0.1255], ["N", 0.0, 0.8333, 0.1255], ["N", 1.0, 0.3333, 0.1255], ["Ga", 0.1667, 0.6667, 0.1676], ["Ga", 0.3333, 1.0, 0.1676], ["Ga", 0.1667, 0.1667, 0.1676], ["Ga", 0.3333, 0.5, 0.1676], ["Ga", 0.5, 0.8333, 0.1676], ["Ga", 0.5, 0.3333, 0.1676], ["Ga", 0.6667, 0.6667, 0.1676], ["Ga", 0.8333, 1.0, 0.1676], ["Ga", 0.6667, 0.1667, 0.1676], ["Ga", 0.8333, 0.5, 0.1676], ["Ga", 0.0, 0.8333, 0.1676], ["Ga", 1.0, 0.3333, 0.1676], ["N", 0.0, 0.5, 0.1814], ["N", 0.1667, 0.8333, 0.1814], ["N", 0.0, 0.0, 0.1814], ["N", 0.1667, 0.3333, 0.1814], ["N", 0.3333, 0.6667, 0.1814], ["N", 0.3333, 0.1667, 0.1814], ["N", 0.5, 0.5, 0.1814], ["N", 0.6667, 0.8333, 0.1814], ["N", 0.5, 0.0, 0.1814], ["N", 0.6667, 0.3333, 0.1814], ["N", 0.8333, 0.6667, 0.1814], ["N", 0.8333, 0.1667, 0.1814], ["Ga", 0.0, 0.5, 0.2235], ["Ga", 0.1667, 0.8333, 0.2235], ["Ga", 0.0, 0.0, 0.2235], ["Ga", 0.1667, 0.3333, 0.2235], ["Ga", 0.3333, 0.6667, 0.2235], ["Ga", 0.3333, 0.1667, 0.2235], ["Ga", 0.5, 0.5, 0.2235], ["Ga", 0.6667, 0.8333, 0.2235], ["Ga", 0.5, 0.0, 0.2235], ["Ga", 0.6667, 0.3333, 0.2235], ["Ga", 0.8333, 0.6667, 0.2235], ["Ga", 0.8333, 0.1667, 0.2235], ["N", 0.1667, 0.6667, 0.2372], ["N", 0.3333, 1.0, 0.2372], ["N", 0.1667, 0.1667, 0.2372], ["N", 0.3333, 0.5, 0.2372], ["N", 0.5, 0.8333, 0.2372], ["N", 0.5, 0.3333, 0.2372], ["N", 0.6667, 0.6667, 0.2372], ["N", 0.8333, 1.0, 0.2372], ["N", 0.6667, 0.1667, 0.2372], ["N", 0.8333, 0.5, 0.2372], ["N", 0.0, 0.8333, 0.2372], ["N", 1.0, 0.3333, 0.2372], ["H", 0.3333, 1.0, 0.2592], ["H", 0.1667, 0.1667, 0.2592], ["H", 0.3333, 0.5, 0.2592], ["H", 0.5, 0.8333, 0.2592], ["H", 0.6667, 0.6667, 0.2592], ["H", 0.6667, 0.1667, 0.2592], ["H", 0.8333, 0.5, 0.2592], ["H", 0.0, 0.8333, 0.2592], ["H", 1.0, 0.3333, 0.2592], ["O", 0.4128, 0.45, 0.8572], ["Si", 0.1553, 0.9739, 0.653], ["O", 0.0434, 0.7124, 0.793], ["O", 0.8856, 0.997, 0.8236], ["Si", 0.9546, 0.4425, 0.6821], ["Sc", 0.0245, 0.1854, 0.6673], ["Si", 0.8886, 0.9907, 0.727], ["O", 0.0371, 0.5367, 0.9601], ["Si", 0.4326, 0.401, 0.7669], ["O", 0.3296, 0.7984, 0.6976], ["N", 0.0164, 0.9895, 0.6417], ["Si", 0.4809, 0.9173, 0.7103], ["O", 0.9411, 0.7673, 0.9057], ["Si", 0.9749, 0.5191, 0.8747], ["O", 0.8058, 0.6506, 0.6411], ["O", 0.135, 0.0316, 0.9177], ["Si", 0.0415, 0.0293, 0.8345], ["Sc", 0.2, 0.6985, 0.6647], ["Sc", 0.7397, 0.3139, 0.7791], ["Si", 0.7213, 0.3537, 0.8421], ["O", 0.8503, 0.1515, 0.6431], ["N", 0.8134, 0.3991, 0.8728], ["O", 0.4638, 0.9182, 0.8611], ["N", 0.8505, 0.9373, 0.9154], ["N", 0.9628, 0.3004, 0.6934], ["O", 0.2139, 0.6562, 0.7609], ["O", 0.9019, 0.1325, 0.7407], ["O", 0.5095, 0.4589, 0.9589], ["Si", 0.3315, 0.2332, 0.7096], ["Sc", 0.0121, 0.6047, 0.7506], ["O", 0.3256, 0.6467, 0.8105], ["O", 0.8086, 0.5463, 0.7574], ["O", 0.3169, 0.6343, 0.6442], ["O", 0.5427, 0.1231, 0.7883], ["O", 0.0906, 0.5747, 0.6994], ["N", 0.6753, 0.8447, 0.9593], ["O", 0.2343, 0.9849, 0.7721], ["Sc", 0.1902, 0.4886, 0.7848], ["O", 0.1778, 0.1812, 0.83], ["O", 0.7723, 0.8388, 0.7373], ["N", 0.7936, 0.4923, 0.8167], ["O", 0.1363, 0.4, 0.7416], ["O", 0.0616, 0.5585, 0.9047], ["O", 0.3177, 0.407, 0.7869], ["Sc", 0.6855, 0.4447, 0.7216], ["O", 0.3991, 0.6742, 0.8735], ["Si", 0.9739, 0.5715, 0.8152], ["Sc", 0.2882, 0.733, 0.8425], ["Sc", 0.2708, 0.6017, 0.7238], ["O", 0.0435, 0.0104, 0.7315], ["O", 0.1427, 0.8608, 0.9603], ["O", 0.4723, 0.3005, 0.9176], ["O", 0.6803, 0.5958, 0.6884], ["O", 0.3947, 0.5603, 0.6996], ["Si", 0.1234, 0.9331, 0.7192], ["O", 0.6992, 0.7347, 0.811], ["O", 0.3528, 0.27, 0.7444], ["O", 0.5245, 0.3833, 0.7929], ["Si", 0.523, 0.844, 0.9467], ["Si", 0.5996, 0.3932, 0.9391], ["O", 0.5451, 0.0327, 0.6414], ["O", 0.0774, 0.7849, 0.7321], ["O", 0.293, 0.4534, 0.9075], ["O", 0.0073, 0.5046, 0.6483], ["Sc", 0.3855, 0.312, 0.8293], ["O", 0.4515, 0.6921, 0.7496], ["O", 0.7359, 0.5172, 0.9236], ["Sc", 0.5535, 0.0695, 0.827], ["Si", 0.5336, 0.8386, 0.8776], ["Sc", 0.186, 0.5212, 0.936], ["Si", 0.1696, 0.8815, 0.7987], ["O", 0.5199, 0.5083, 0.6421], ["O", 0.8716, 0.999, 0.6912], ["O", 0.5551, 0.0692, 0.6944], ["O", 0.6489, 0.37, 0.6447], ["O", 0.8896, 0.3643, 0.7463], ["O", 0.6486, 0.3146, 0.9614], ["Si", 0.9844, 0.9311, 0.9], ["Si", 0.8399, 0.9889, 0.9481], ["O", 0.9917, 0.9949, 0.9649], ["O", 0.0018, 0.4638, 0.796], ["O", 0.562, 0.5263, 0.7488], ["O", 0.1602, 0.8321, 0.6404], ["O", 0.856, 0.1329, 0.9602], ["Si", 0.4226, 0.5415, 0.8843], ["Sc", 0.7328, 0.7111, 0.926], ["O", 0.3757, 0.6907, 0.9564], ["O", 0.6081, 0.9184, 0.8087], ["O", 0.6101, 0.2772, 0.7447], ["O", 0.0809, 0.8995, 0.6845], ["Sc", 0.585, 0.6909, 0.7215], ["O", 0.6691, 0.8611, 0.8596], ["Si", 0.717, 0.877, 0.8247], ["O", 0.2244, 0.2598, 0.6913], ["Sc", 0.3222, 0.3189, 0.9344], ["O", 0.5669, 0.6215, 0.9017], ["O", 0.5461, 0.2643, 0.8433], ["O", 0.0796, 0.9179, 0.8205], ["Sc", 0.5054, 0.173, 0.6651], ["O", 0.4863, 0.3083, 0.695], ["O", 0.745, 0.2356, 0.8241], ["Sc", 0.9433, 0.6256, 0.9349], ["Si", 0.6654, 0.5222, 0.6567], ["O", 0.3053, 0.8798, 0.8135], ["O", 0.2716, 0.1432, 0.9633], ["O", 0.191, 0.3694, 0.9594], ["Sc", 0.427, 0.8023, 0.7796], ["O", 0.5421, 0.8653, 0.912], ["O", 0.4593, 0.9393, 0.7439], ["O", 0.6991, 0.85, 0.6441], ["O", 0.5027, 0.9651, 0.9609], ["Sc", 0.8521, 0.8362, 0.665], ["Sc", 0.3387, 0.4651, 0.6636], ["Sc", 0.6845, 0.0067, 0.6664], ["O", 0.8474, 0.6936, 0.9621], ["Sc", 0.4299, 0.1026, 0.755], ["O", 0.2885, 0.0639, 0.7144], ["Sc", 0.7074, 0.5858, 0.7898], ["Si", 0.9733, 0.2971, 0.7303], ["N", 0.068, 0.6173, 0.8467], ["Si", 0.1378, 0.9994, 0.9514], ["O", 0.0217, 0.9884, 0.8682], ["O", 0.8168, 0.4473, 0.6915], ["O", 0.5899, 0.8651, 0.7011], ["O", 0.1677, 0.3323, 0.6411], ["N", 0.315, 0.1131, 0.6461]]}, "structure_after_r2scan": {"lattice_angstrom": [[9.567, 5.524, 0.0], [-9.567, 5.524, 0.0], [0.0, 0.0, 46.491]], "sites_fractional": [["Ga", 0.9983, 0.4956, 0.607], ["Ga", 0.1671, 0.8326, 0.6011], ["Ga", 0.9994, 0.0005, 0.6029], ["Ga", 0.1654, 0.3308, 0.6023], ["Ga", 0.3336, 0.663, 0.605], ["Ga", 0.3273, 0.1589, 0.6063], ["Ga", 0.5008, 0.4992, 0.6013], ["Ga", 0.6705, 0.8347, 0.6051], ["Ga", 0.5041, 0.0032, 0.6035], ["Ga", 0.6653, 0.3369, 0.604], ["Ga", 0.8342, 0.6674, 0.6016], ["Ga", 0.8349, 0.1653, 0.6041], ["N", 0.1645, 0.6617, 0.5912], ["N", 0.3356, 0.9985, 0.5893], ["N", 0.1681, 0.1659, 0.5892], ["N", 0.3344, 0.4994, 0.5896], ["N", 0.5008, 0.8318, 0.5913], ["N", 0.4953, 0.3279, 0.5903], ["N", 0.6668, 0.6676, 0.5891], ["N", 0.8328, 0.9991, 0.589], ["N", 0.6712, 0.1734, 0.5901], ["N", 0.8352, 0.4992, 0.5908], ["N", 0.9997, 0.8316, 0.5886], ["N", 0.9994, 0.3347, 0.5902], ["Ga", 0.166, 0.6651, 0.5484], ["Ga", 0.3343, 0.0008, 0.5477], ["Ga", 0.1675, 0.1665, 0.5477], ["Ga", 0.3332, 0.5001, 0.5476], ["Ga", 0.5003, 0.8331, 0.5486], ["Ga", 0.4986, 0.3313, 0.548], ["Ga", 0.6668, 0.6679, 0.5474], ["Ga", 0.8332, 0.9999, 0.5477], ["Ga", 0.6678, 0.168, 0.5481], ["Ga", 0.8341, 0.4994, 0.5482], ["Ga", 0.9999, 0.8336, 0.5471], ["Ga", 0.9994, 0.3337, 0.5482], ["N", 0.0, 0.5, 0.5339], ["N", 0.1667, 0.8333, 0.5339], ["N", 0.0, 0.0, 0.5339], ["N", 0.1667, 0.3333, 0.5339], ["N", 0.3333, 0.6667, 0.5339], ["N", 0.3333, 0.1667, 0.5339], ["N", 0.5, 0.5, 0.5339], ["N", 0.6667, 0.8333, 0.5339], ["N", 0.5, 0.0, 0.5339], ["N", 0.6667, 0.3333, 0.5339], ["N", 0.8333, 0.6667, 0.5339], ["N", 0.8333, 0.1667, 0.5339], ["Ga", 0.0, 0.5, 0.4918], ["Ga", 0.1667, 0.8333, 0.4918], ["Ga", 0.0, 0.0, 0.4918], ["Ga", 0.1667, 0.3333, 0.4918], ["Ga", 0.3333, 0.6667, 0.4918], ["Ga", 0.3333, 0.1667, 0.4918], ["Ga", 0.5, 0.5, 0.4918], ["Ga", 0.6667, 0.8333, 0.4918], ["Ga", 0.5, 0.0, 0.4918], ["Ga", 0.6667, 0.3333, 0.4918], ["Ga", 0.8333, 0.6667, 0.4918], ["Ga", 0.8333, 0.1667, 0.4918], ["N", 0.1667, 0.6667, 0.478], ["N", 0.3333, 1.0, 0.478], ["N", 0.1667, 0.1667, 0.478], ["N", 0.3333, 0.5, 0.478], ["N", 0.5, 0.8333, 0.478], ["N", 0.5, 0.3333, 0.478], ["N", 0.6667, 0.6667, 0.478], ["N", 0.8333, 1.0, 0.478], ["N", 0.6667, 0.1667, 0.478], ["N", 0.8333, 0.5, 0.478], ["N", 0.0, 0.8333, 0.478], ["N", 1.0, 0.3333, 0.478], ["Ga", 0.1667, 0.6667, 0.4359], ["Ga", 0.3333, 1.0, 0.4359], ["Ga", 0.1667, 0.1667, 0.4359], ["Ga", 0.3333, 0.5, 0.4359], ["Ga", 0.5, 0.8333, 0.4359], ["Ga", 0.5, 0.3333, 0.4359], ["Ga", 0.6667, 0.6667, 0.4359], ["Ga", 0.8333, 1.0, 0.4359], ["Ga", 0.6667, 0.1667, 0.4359], ["Ga", 0.8333, 0.5, 0.4359], ["Ga", 0.0, 0.8333, 0.4359], ["Ga", 1.0, 0.3333, 0.4359], ["N", 0.0, 0.5, 0.4221], ["N", 0.1667, 0.8333, 0.4221], ["N", 0.0, 0.0, 0.4221], ["N", 0.1667, 0.3333, 0.4221], ["N", 0.3333, 0.6667, 0.4221], ["N", 0.3333, 0.1667, 0.4221], ["N", 0.5, 0.5, 0.4221], ["N", 0.6667, 0.8333, 0.4221], ["N", 0.5, 0.0, 0.4221], ["N", 0.6667, 0.3333, 0.4221], ["N", 0.8333, 0.6667, 0.4221], ["N", 0.8333, 0.1667, 0.4221], ["Ga", 0.0, 0.5, 0.38], ["Ga", 0.1667, 0.8333, 0.38], ["Ga", 0.0, 0.0, 0.38], ["Ga", 0.1667, 0.3333, 0.38], ["Ga", 0.3333, 0.6667, 0.38], ["Ga", 0.3333, 0.1667, 0.38], ["Ga", 0.5, 0.5, 0.38], ["Ga", 0.6667, 0.8333, 0.38], ["Ga", 0.5, 0.0, 0.38], ["Ga", 0.6667, 0.3333, 0.38], ["Ga", 0.8333, 0.6667, 0.38], ["Ga", 0.8333, 0.1667, 0.38], ["N", 0.1667, 0.6667, 0.3663], ["N", 0.3333, 1.0, 0.3663], ["N", 0.1667, 0.1667, 0.3663], ["N", 0.3333, 0.5, 0.3663], ["N", 0.5, 0.8333, 0.3663], ["N", 0.5, 0.3333, 0.3663], ["N", 0.6667, 0.6667, 0.3663], ["N", 0.8333, 1.0, 0.3663], ["N", 0.6667, 0.1667, 0.3663], ["N", 0.8333, 0.5, 0.3663], ["N", 0.0, 0.8333, 0.3663], ["N", 1.0, 0.3333, 0.3663], ["H", 0.3333, 1.0, 0.3443], ["H", 0.1667, 0.1667, 0.3443], ["H", 0.3333, 0.5, 0.3443], ["H", 0.5, 0.8333, 0.3443], ["H", 0.6667, 0.6667, 0.3443], ["H", 0.6667, 0.1667, 0.3443], ["H", 0.8333, 0.5, 0.3443], ["H", 0.0, 0.8333, 0.3443], ["H", 1.0, 0.3333, 0.3443], ["Ga", 0.0011, 0.5038, 0.999], ["Ga", 0.1653, 0.8365, 0.9994], ["Ga", 0.9969, 0.0007, 0.005], ["Ga", 0.1658, 0.3385, 0.9988], ["Ga", 0.3397, 0.6724, 0.9988], ["Ga", 0.3279, 0.1662, 0.0012], ["Ga", 0.5013, 0.4967, 0.9989], ["Ga", 0.6657, 0.8315, 0.9999], ["Ga", 0.5019, 0.0006, 0.9994], ["Ga", 0.6648, 0.3314, 0.9999], ["Ga", 0.8341, 0.6706, 0.0002], ["Ga", 0.834, 0.1639, 0.9982], ["N", 0.1714, 0.6717, 0.0124], ["N", 0.3344, 0.0018, 0.013], ["N", 0.1643, 0.1723, 0.0148], ["N", 0.3368, 0.5038, 0.0125], ["N", 0.5012, 0.8338, 0.0143], ["N", 0.4965, 0.3302, 0.014], ["N", 0.6639, 0.6643, 0.0135], ["N", 0.8292, 0.9982, 0.0151], ["N", 0.6693, 0.1666, 0.0128], ["N", 0.8332, 0.5009, 0.0131], ["N", 0.0012, 0.8346, 0.0154], ["N", 0.9979, 0.3348, 0.0125], ["Ga", 0.1678, 0.6676, 0.0551], ["Ga", 0.3337, 0.0, 0.0554], ["Ga", 0.167, 0.1686, 0.0564], ["Ga", 0.3343, 0.5009, 0.0551], ["Ga", 0.5, 0.8331, 0.0558], ["Ga", 0.4998, 0.3333, 0.0558], ["Ga", 0.6661, 0.6663, 0.0555], ["Ga", 0.8316, 0.9998, 0.0565], ["Ga", 0.6674, 0.1665, 0.0551], ["Ga", 0.8335, 0.5001, 0.0553], ["Ga", 0.0002, 0.8326, 0.0566], ["Ga", 0.9994, 0.3332, 0.055], ["N", 0.0, 0.5, 0.0696], ["N", 0.1667, 0.8333, 0.0696], ["N", 0.0, 0.0, 0.0696], ["N", 0.1667, 0.3333, 0.0696], ["N", 0.3333, 0.6667, 0.0696], ["N", 0.3333, 0.1667, 0.0696], ["N", 0.5, 0.5, 0.0696], ["N", 0.6667, 0.8333, 0.0696], ["N", 0.5, 0.0, 0.0696], ["N", 0.6667, 0.3333, 0.0696], ["N", 0.8333, 0.6667, 0.0696], ["N", 0.8333, 0.1667, 0.0696], ["Ga", 0.0, 0.5, 0.1117], ["Ga", 0.1667, 0.8333, 0.1117], ["Ga", 0.0, 0.0, 0.1117], ["Ga", 0.1667, 0.3333, 0.1117], ["Ga", 0.3333, 0.6667, 0.1117], ["Ga", 0.3333, 0.1667, 0.1117], ["Ga", 0.5, 0.5, 0.1117], ["Ga", 0.6667, 0.8333, 0.1117], ["Ga", 0.5, 0.0, 0.1117], ["Ga", 0.6667, 0.3333, 0.1117], ["Ga", 0.8333, 0.6667, 0.1117], ["Ga", 0.8333, 0.1667, 0.1117], ["N", 0.1667, 0.6667, 0.1255], ["N", 0.3333, 1.0, 0.1255], ["N", 0.1667, 0.1667, 0.1255], ["N", 0.3333, 0.5, 0.1255], ["N", 0.5, 0.8333, 0.1255], ["N", 0.5, 0.3333, 0.1255], ["N", 0.6667, 0.6667, 0.1255], ["N", 0.8333, 1.0, 0.1255], ["N", 0.6667, 0.1667, 0.1255], ["N", 0.8333, 0.5, 0.1255], ["N", 0.0, 0.8333, 0.1255], ["N", 1.0, 0.3333, 0.1255], ["Ga", 0.1667, 0.6667, 0.1676], ["Ga", 0.3333, 1.0, 0.1676], ["Ga", 0.1667, 0.1667, 0.1676], ["Ga", 0.3333, 0.5, 0.1676], ["Ga", 0.5, 0.8333, 0.1676], ["Ga", 0.5, 0.3333, 0.1676], ["Ga", 0.6667, 0.6667, 0.1676], ["Ga", 0.8333, 1.0, 0.1676], ["Ga", 0.6667, 0.1667, 0.1676], ["Ga", 0.8333, 0.5, 0.1676], ["Ga", 0.0, 0.8333, 0.1676], ["Ga", 1.0, 0.3333, 0.1676], ["N", 0.0, 0.5, 0.1814], ["N", 0.1667, 0.8333, 0.1814], ["N", 0.0, 0.0, 0.1814], ["N", 0.1667, 0.3333, 0.1814], ["N", 0.3333, 0.6667, 0.1814], ["N", 0.3333, 0.1667, 0.1814], ["N", 0.5, 0.5, 0.1814], ["N", 0.6667, 0.8333, 0.1814], ["N", 0.5, 0.0, 0.1814], ["N", 0.6667, 0.3333, 0.1814], ["N", 0.8333, 0.6667, 0.1814], ["N", 0.8333, 0.1667, 0.1814], ["Ga", 0.0, 0.5, 0.2235], ["Ga", 0.1667, 0.8333, 0.2235], ["Ga", 0.0, 0.0, 0.2235], ["Ga", 0.1667, 0.3333, 0.2235], ["Ga", 0.3333, 0.6667, 0.2235], ["Ga", 0.3333, 0.1667, 0.2235], ["Ga", 0.5, 0.5, 0.2235], ["Ga", 0.6667, 0.8333, 0.2235], ["Ga", 0.5, 0.0, 0.2235], ["Ga", 0.6667, 0.3333, 0.2235], ["Ga", 0.8333, 0.6667, 0.2235], ["Ga", 0.8333, 0.1667, 0.2235], ["N", 0.1667, 0.6667, 0.2372], ["N", 0.3333, 1.0, 0.2372], ["N", 0.1667, 0.1667, 0.2372], ["N", 0.3333, 0.5, 0.2372], ["N", 0.5, 0.8333, 0.2372], ["N", 0.5, 0.3333, 0.2372], ["N", 0.6667, 0.6667, 0.2372], ["N", 0.8333, 1.0, 0.2372], ["N", 0.6667, 0.1667, 0.2372], ["N", 0.8333, 0.5, 0.2372], ["N", 0.0, 0.8333, 0.2372], ["N", 1.0, 0.3333, 0.2372], ["H", 0.3333, 1.0, 0.2592], ["H", 0.1667, 0.1667, 0.2592], ["H", 0.3333, 0.5, 0.2592], ["H", 0.5, 0.8333, 0.2592], ["H", 0.6667, 0.6667, 0.2592], ["H", 0.6667, 0.1667, 0.2592], ["H", 0.8333, 0.5, 0.2592], ["H", 0.0, 0.8333, 0.2592], ["H", 1.0, 0.3333, 0.2592], ["O", 0.4092, 0.4636, 0.8572], ["Si", 0.1525, 0.9766, 0.6553], ["O", 0.0214, 0.7153, 0.792], ["O", 0.8784, 0.0137, 0.8251], ["Si", 0.9482, 0.4428, 0.6822], ["Sc", 0.0209, 0.187, 0.6682], ["Si", 0.8836, 0.9922, 0.7277], ["O", 0.0288, 0.5366, 0.9599], ["Si", 0.4256, 0.4079, 0.7677], ["O", 0.3229, 0.8014, 0.6989], ["N", 0.0129, 0.9889, 0.6426], ["Si", 0.4761, 0.9204, 0.7107], ["O", 0.9315, 0.7603, 0.9053], ["Si", 0.9705, 0.5276, 0.8742], ["O", 0.8025, 0.653, 0.6415], ["O", 0.1277, 0.0243, 0.9161], ["Si", 0.034, 0.0368, 0.8336], ["Sc", 0.1962, 0.6994, 0.6654], ["Sc", 0.7276, 0.3264, 0.7792], ["Si", 0.7144, 0.3655, 0.8428], ["O", 0.849, 0.1527, 0.643], ["N", 0.8089, 0.4074, 0.8734], ["O", 0.4504, 0.9271, 0.8605], ["N", 0.8485, 0.9375, 0.9142], ["N", 0.9524, 0.2993, 0.6938], ["O", 0.2037, 0.6614, 0.761], ["O", 0.8918, 0.1322, 0.7412], ["O", 0.5021, 0.4609, 0.9589], ["Si", 0.3238, 0.2358, 0.7107], ["Sc", 0.9971, 0.598, 0.7504], ["O", 0.3154, 0.6561, 0.8107], ["O", 0.7917, 0.5359, 0.7588], ["O", 0.3125, 0.6349, 0.6446], ["O", 0.519, 0.1366, 0.7897], ["O", 0.0862, 0.5732, 0.6992], ["N", 0.6704, 0.8462, 0.9582], ["O", 0.2059, 0.9577, 0.7626], ["Sc", 0.1792, 0.4936, 0.7855], ["O", 0.1727, 0.1894, 0.8341], ["O", 0.7655, 0.839, 0.7372], ["N", 0.7835, 0.504, 0.818], ["O", 0.1229, 0.4028, 0.7427], ["O", 0.0589, 0.5654, 0.9041], ["O", 0.3098, 0.414, 0.7874], ["Sc", 0.6767, 0.4481, 0.7213], ["O", 0.3876, 0.6835, 0.8732], ["Si", 0.9613, 0.5786, 0.8151], ["Sc", 0.2771, 0.7476, 0.8413], ["Sc", 0.2611, 0.6022, 0.7243], ["O", 0.0376, 0.0135, 0.7334], ["O", 0.1424, 0.8651, 0.9602], ["O", 0.4608, 0.3005, 0.9179], ["O", 0.6738, 0.5973, 0.6885], ["O", 0.3868, 0.5628, 0.7001], ["Si", 0.1217, 0.9327, 0.7248], ["O", 0.6942, 0.7509, 0.8106], ["O", 0.346, 0.2742, 0.7456], ["O", 0.5202, 0.395, 0.7936], ["Si", 0.5185, 0.848, 0.9461], ["Si", 0.5891, 0.3929, 0.9391], ["O", 0.5439, 0.0382, 0.6418], ["O", 0.0396, 0.7666, 0.7298], ["O", 0.2841, 0.4599, 0.9072], ["O", 0.0019, 0.5046, 0.6483], ["Sc", 0.3813, 0.3209, 0.8305], ["O", 0.4428, 0.6954, 0.7499], ["O", 0.7221, 0.5166, 0.9228], ["Sc", 0.5462, 0.0828, 0.827], ["Si", 0.5213, 0.8483, 0.877], ["Sc", 0.1807, 0.5279, 0.9358], ["Si", 0.15, 0.882, 0.7937], ["O", 0.516, 0.5098, 0.6422], ["O", 0.8675, 0.0021, 0.6918], ["O", 0.549, 0.0725, 0.6951], ["O", 0.6446, 0.3718, 0.6449], ["O", 0.8751, 0.362, 0.7464], ["O", 0.6427, 0.318, 0.9612], ["Si", 0.9778, 0.9237, 0.8982], ["Si", 0.836, 0.9892, 0.9468], ["O", 0.9868, 0.9938, 0.9639], ["O", 0.9897, 0.4729, 0.7954], ["O", 0.554, 0.5308, 0.7489], ["O", 0.158, 0.8348, 0.6417], ["O", 0.8524, 0.1324, 0.9596], ["Si", 0.4132, 0.5527, 0.8842], ["Sc", 0.7248, 0.7111, 0.9255], ["O", 0.3712, 0.6955, 0.9562], ["O", 0.6014, 0.9333, 0.8084], ["O", 0.6018, 0.2775, 0.7437], ["O", 0.0836, 0.9118, 0.687], ["Sc", 0.5765, 0.6938, 0.7216], ["O", 0.6572, 0.8718, 0.8592], ["Si", 0.7098, 0.8917, 0.8246], ["O", 0.2168, 0.2633, 0.6925], ["Sc", 0.314, 0.3253, 0.934], ["O", 0.5549, 0.6299, 0.9024], ["O", 0.54, 0.2763, 0.8446], ["O", 0.0719, 0.9474, 0.8113], ["Sc", 0.4999, 0.1762, 0.666], ["O", 0.4779, 0.314, 0.6954], ["O", 0.7357, 0.2478, 0.8238], ["Sc", 0.9289, 0.6166, 0.9339], ["Si", 0.6619, 0.5245, 0.6569], ["O", 0.2839, 0.8863, 0.8102], ["O", 0.2644, 0.1461, 0.9622], ["O", 0.1871, 0.3766, 0.9596], ["Sc", 0.4187, 0.8064, 0.7793], ["O", 0.5327, 0.8739, 0.9115], ["O", 0.4603, 0.9464, 0.7445], ["O", 0.6981, 0.8528, 0.6448], ["O", 0.5018, 0.9698, 0.961], ["Sc", 0.8516, 0.8378, 0.6668], ["Sc", 0.3352, 0.464, 0.6645], ["Sc", 0.6829, 0.0106, 0.6669], ["O", 0.8418, 0.6915, 0.9617], ["Sc", 0.4266, 0.1078, 0.7535], ["O", 0.2862, 0.0695, 0.715], ["Sc", 0.7017, 0.5976, 0.7902], ["Si", 0.961, 0.2963, 0.7308], ["N", 0.0593, 0.6269, 0.8461], ["Si", 0.1335, 0.9998, 0.9501], ["O", 0.0113, 0.9622, 0.8651], ["O", 0.812, 0.4513, 0.6916], ["O", 0.5836, 0.8675, 0.7011], ["O", 0.1653, 0.332, 0.6414], ["N", 0.3112, 0.1162, 0.6467]]}, "definitions": "The barrier for holes is the channel's valence edge less the insulator's, and that for electrons is the insulator's conduction edge less the channel's. By our own rule, the glass's valence edge passes over one filled level for every 20 anions, which in oxides usually puts it 0.2 to 0.7 eV under the highest, and with nitrogen can put it further. Its conduction edge passes over up to as many empty levels that are spread over fewer than ten atoms.", "run_times": ["r²SCAN and HSE06 on the channel's crystal (4 atoms): 11 s on 16 vCPUs (Intel Xeon).", "melt, quench and vibrations of the glass with PET-MAD, 6 runs (112 atoms): 2,454 to 2,756 s each on 4 vCPUs (AMD EPYC).", "r²SCAN relaxation of the glass in the DFT code, 6 runs (112 atoms): 258 to 457 s each on 16 vCPUs (Intel Xeon).", "levels of the glass in the DFT code, once with HSE06 and twice with dielectric-dependent PBE0, 6 runs (112 atoms): 338 to 766 s each on 16 vCPUs (Intel Xeon).", "melt and quench of the insulator on the channel with PET-MAD, 10 runs (294 atoms): 1,019 to 3,264 s each on 16 vCPUs (AMD EPYC, Intel Xeon).", "r²SCAN relaxation of the stack in the DFT code, 10 runs (384 atoms): 346 to 936 s each on 16 vCPUs (Intel Xeon)."]}